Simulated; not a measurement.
{"formula": "Co2ZrGe4O12", "space_group": "P4/nbm", "property": "orbital make-up of the electronic states", "method": {"name": "r²SCAN+U (U = 2.3 eV on Co), with Löwdin's projections of the states", "program": "our DFT code", "known_error": "In our tests on eleven compounds of Cr to Ni, VASP's U, which acts on other orbitals than our DFT code's, gave the d states 1 to 9 points more of the valence edge, in one made the lowest empty state another band's, and moved the d states' centre up by up to 0.4 eV and the anion's p down by up to 0.6 in the five where those were compared, while another choice of orbitals often changes a share by 10 to 60% of itself."}, "notes": ["Our DFT code projects the states on free atoms' orbitals, made orthogonal by Löwdin's method, and our own script averages over energy, so counts and shares are approximate.", "A shell's centre is the mean energy of the middle 80% of its filled states, over all its element's atoms, and its marks are the means around their 10% and 90% points. Its count includes its share of the bonds, so a formally empty shell has one too.", "What a shell has below the lowest energy that is counted, as in the 2s bands of N, O and F, is left out, so its count can be short.", "Energies are from the valence-band top, and states are counted down to −12 eV, or −17 for Ge 4s. A shell may have gaps between its marks, so its centre is a mean and needn't be a level. Weight in a distant band can pull a mark far out, and the centre too.", "The U lowers the filled states of the shell that it acts on and raises the empty ones, so these figures depend on its size.", "The shares of the highest filled and the lowest empty state are means over any states that are degenerate with them. Those within 0.3 eV can differ, since a flatter band nearby can outweigh that state.", "The rest of the states lies in shells that aren't named, such as most elements' outer s, or in no orbital, as between the atoms. At the lowest empty state it is so large that the named shells are a poor description. Most metals' empty p shells aren't projected on, so their neighbours' counts and shares take in part of that weight.", "The remaining notes are on the crystal's structure and ground state.", "In our tests on oxides, the gap in r²SCAN with a U missed measured ones by 0.5 eV on average, and was about as often too wide as too narrow.", "r²SCAN+U can choose the wrong magnetic order, or give one to a crystal that really has none."], "caution": "The crystal's structure or ground state is in some doubt; see the notes after the results.", "structure": {"origin_choice": 2, "cell": {"a": 9.583, "c": 4.789}, "sites": [["Co", "4e", 0, 0, 0], ["Zr", "2a", 0.25, 0.25, 0], ["Ge", "8l", 0.5169, 0.25, 0.5], ["O", "8m", 0.1272, 0.8728, 0.3254], ["O", "16n", 0.0728, 0.1639, 0.2365]], "relaxed_in": "r²SCAN+U (U = 2.3 eV on Co)", "starting_structure": "a calculated one from the Open Quantum Materials Database"}, "values": {"filled_shells": {"Co 3d": {"electrons_per_atom": 7.2, "centre_eV": -2.52, "lower_mark_eV": -5.1, "upper_mark_eV": -0.4}, "Zr 4d": {"electrons_per_atom": 1.7, "centre_eV": -4.2, "lower_mark_eV": -6.6, "upper_mark_eV": -2.1}, "Ge 4s": {"electrons_per_atom": 0.5, "centre_eV": -8.16, "lower_mark_eV": -9.2, "upper_mark_eV": -5.5}, "Ge 4p": {"electrons_per_atom": 0.9, "centre_eV": -5.15, "lower_mark_eV": -6.9, "upper_mark_eV": -3.0}, "O 2p": {"electrons_per_atom": 5.0, "centre_eV": -3.43, "lower_mark_eV": -6.6, "upper_mark_eV": -1.3}}, "shares_within_0.3_eV_of_the_valence_band_top_percent": {"Co 3d": 53, "O 2p": 44, "Ge 4p": 1, "the rest": 1}, "shares_within_0.3_eV_of_the_conduction_band_bottom_percent": {"Co 3d": 40, "Zr 4d": 19, "Ge 4s": 6, "O 2p": 6, "Ge 4p": 2, "the rest": 27}, "shares_of_the_highest_filled_state_percent": {"O 2p": 57, "Co 3d": 41, "Ge 4p": 1, "the rest": 1}, "shares_of_the_lowest_empty_state_percent": {"Ge 4s": 20, "Co 3d": 9, "O 2p": 8, "Zr 4d": 6, "Ge 4p": 1, "the rest": 56}}, "ground_state": {"method": "r²SCAN+U", "program": "our DFT code", "energy_above_hull_meV_per_atom": 0, "magnetic_order": "antiferromagnetic"}, "notes_on_the_results": {"notes": ["The remaining notes are on the crystal's structure and ground state.", "The electrons with a U may settle in several states, and this is the lowest that a search found in this cell."]}, "run_times": {"this_property": ["Our DFT code, r²SCAN+U single point with density of states (38 atoms, 54 k-points, 432-point k-mesh for the density of states, spin-polarised): 2.5 min on 16 vCPUs (AMD EPYC)."]}}